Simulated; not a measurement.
{"formula": "YFe10Si2", "space_group": "Immm", "property": "magnetic ground state among collinear orders", "method": {"name": "r²SCAN", "program": "dft", "known_error": "On metals of V to Ni other than oxides and halides in our tests, it told rightly whether a magnet has a net moment or is an antiferromagnet in 82 of 96, made strong magnets' net moments 14% too large on average, and gave moments to 13 of 22 that have no magnetic order. Its competing phases and elements may have used any of our builds. Put on one zero, their energies agreed within 0.13 meV per atom in nine of ten, but about one magnetic run in fifty ended in another state."}, "notes": ["The moments are spins alone, and a site's is that within a sphere whose radius is about 0.4 of its atom's shortest bond.", "A label such as Fe1 counts that element's sites, in the structure's order.", "Moments that are too large can reverse the polarisation's sign, as they do in iron.", "r²SCAN puts the magnetic metals Cr, Fe and Co too low in energy beside many of their compounds, so one that has been made can seem unstable, most of all where that element is among its competing phases.", "In our tests r²SCAN made most magnetic metals' net moments too large, a few by over half. A weak moment can be several times too large, and even a large one may not be real."], "caution": "Some of these results are doubtful; see the notes after them.", "structure": {"cell": {"a": 4.776, "b": 8.366, "c": 8.423}, "sites": [["Y", "2a", 0, 0, 0], ["Fe", "4g", 0, 0.3557, 0], ["Fe", "4h", 0, 0.2843, 0.5], ["Fe", "4i", 0, 0, 0.3594], ["Fe", "8k", 0.25, 0.25, 0.25], ["Si", "4j", 0.5, 0, 0.2335]], "relaxed_in": "r²SCAN", "starting_structure": "a calculated one from the Materials Project"}, "values": {"magnetic_order": "ferromagnetic", "kind_of_order_is_decided_in_this_method": true, "net_moment_μB_per_formula_unit": 24.22, "magnetisation_T": 1.68, "site_moments_μB": {"Y": -0.3, "Fe1": 2.79, "Fe2": 2.73, "Fe3": 2.85, "Fe4": 2.4, "Si": -0.11}, "spin_polarisation_at_fermi_level_percent": -32, "list_of_orders": [{"order": "parallel spins", "energy_meV_per_magnetic_atom": 0}, {"order": "spins opposed in none of the Fe3–Fe3 pairs at 2.37 Å, none of the Fe4–Fe4 pairs at 2.39 Å, none of the Fe2–Fe4 pairs at 2.44 Å, none of the Fe1–Fe4 pairs at 2.58 Å, all of the Fe3–Fe4 pairs at 2.58 Å and none of the Fe4–Fe4 pairs at 4.18 Å", "energy_meV_per_magnetic_atom": 177}, {"order": "spins opposed in none of the Fe3–Fe3 pairs at 2.37 Å, none of the Fe4–Fe4 pairs at 2.39 Å, all of the Fe2–Fe4 pairs at 2.44 Å, none of the Fe1–Fe4 pairs at 2.58 Å, none of the Fe3–Fe4 pairs at 2.58 Å and none of the Fe4–Fe4 pairs at 4.18 Å", "energy_meV_per_magnetic_atom": 200}, {"order": "spins opposed in all of the Fe3–Fe3 pairs at 2.37 Å, none of the Fe4–Fe4 pairs at 2.39 Å, half of the Fe2–Fe4 pairs at 2.44 Å, half of the Fe1–Fe4 pairs at 2.58 Å, half of the Fe3–Fe4 pairs at 2.58 Å and all of the Fe4–Fe4 pairs at 4.18 Å", "energy_meV_per_magnetic_atom": 253}]}, "measured": ["Measured on YFe10Si2 (ThMn12 type, I4/mmm): saturation moment per atom 1.082 μB (77 K).", "Measured on YFe10Si2 (ThMn12 type, I4/mmm): saturation moment per atom 1.004 μB (293 K)."], "ground_state": {"method": "r²SCAN", "program": "dft", "energy_above_hull_meV_per_atom": 38}, "notes_on_the_results": {"notes": ["By their coarse meshes of k-points, the list's energies can be several meV off.", "The polarisation is averaged over about 0.1 eV, and is negative since it favours the minority spin.", "The opposed moments on Y are too small to count in the order's name, and over 0.5 μB they would make it ferrimagnetic.", "This is the lowest state found from 24 collinear starts. The list's distances and energies, per Fe, are from rougher runs with fewer k-points, on the structure relaxed from parallel spins. With the two compared states relaxed and with the full k-points, the best other state lies 169 meV per Fe higher. The list leaves out further states, from +205 up."]}}